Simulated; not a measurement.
{"formula": "C14H11NO", "space_group": "P-1", "property": "spin–orbit splittings at the band edges", "method": {"name": "r²SCAN with spin–orbit coupling", "program": "dft", "known_error": "In our tests on 11 semiconductors with no atom heavier than tellurium, r²SCAN's split-off energies were typically 5% under the measured ones (in Carrier and Wei, arXiv:cond-mat/0403409), while its gaps are usually too narrow, and its spin splittings have had only one test against measurement (Sakano et al., arXiv:1205.3005)."}, "notes": ["The bands, and so the gap, were made self-consistent with spin–orbit coupling, with no atom moved.", "The crystal has an inversion, which with time reversal keeps every level twofold, so no band's spins are split.", "Coordinates of k are in the reciprocal axes of the conventional cell.", "The remaining notes are on the crystal's structure and ground state.", "In a crystal of molecules, the gap in r²SCAN+rVV10 was typically 35 to 45% narrower than by G₀W₀ in our tests."], "structure": {"cell": {"a": 5.619, "b": 8.442, "c": 10.959, "alpha": 77.21, "beta": 86.46, "gamma": 79.03}, "sites": [["C", "2i", 0.0863, 0.2424, 0.0075], ["C", "2i", 0.1, 0.0386, 0.203], ["C", "2i", 0.0968, 0.4664, 0.2966], ["C", "2i", 0.1126, 0.7462, 0.3118], ["C", "2i", 0.115, 0.2441, 0.6286], ["C", "2i", 0.1289, 0.523, 0.6427], ["C", "2i", 0.1358, 0.8877, 0.7674], ["C", "2i", 0.147, 0.6844, 0.9623], ["C", "2i", 0.2077, 0.1061, 0.0902], ["C", "2i", 0.2162, 0.6001, 0.2752], ["C", "2i", 0.2375, 0.8925, 0.2913], ["C", "2i", 0.2335, 0.3791, 0.6045], ["C", "2i", 0.2557, 0.7485, 0.8502], ["C", "2i", 0.2665, 0.9419, 0.6482], ["H", "2i", 0.1726, 0.2929, 0.9199], ["H", "2i", 0.1808, 0.3529, 0.2685], ["H", "2i", 0.2239, 0.6265, 0.6246], ["H", "2i", 0.2412, 0.5767, 0.0257], ["H", "2i", 0.2535, 0.9246, 0.3818], ["H", "2i", 0.3507, 0.1229, 0.5126], ["H", "2i", 0.3919, 0.0514, 0.0689], ["H", "2i", 0.395, 0.5915, 0.2308], ["H", "2i", 0.4074, 0.3698, 0.5553], ["H", "2i", 0.4208, 0.8604, 0.2541], ["H", "2i", 0.4356, 0.6923, 0.8239], ["O", "2i", 0.4188, 0.8393, 0.6056], ["N", "2i", 0.2279, 0.1021, 0.5857]], "relaxed_in": "r²SCAN+rVV10", "starting_structure": "a measured one from the Crystallography Open Database"}, "values": {"r²SCAN_gap_without_the_coupling_eV": 3.04, "r²SCAN_gap_with_the_coupling_eV": 3.04, "valence_top_at": "zone-boundary point k = (0, 0.5, 0.5)", "conduction_bottom_at": "zone-boundary point k = (0, 0.5, 0.5)", "valence_spin_splitting_meV": 0, "valence_spin_splitting_coefficient_α_eV_Å": 0, "conduction_spin_splitting_meV": 0, "conduction_spin_splitting_coefficient_α_eV_Å": 0}, "ground_state": {"method": "r²SCAN+rVV10", "program": "dft", "energy_above_hull_meV_per_atom": 157, "magnetic_order": "none"}, "notes_on_the_results": {"notes": ["Without the coupling, neither edge is a threefold level that lies clear of the other bands, so no split-off energy is given.", "The remaining notes are on the crystal's structure and ground state.", "Its volume ends 7% smaller than in the measured structure from which it began. The calculation leaves out thermal and zero-point expansion."]}, "run_times": {"this_property": ["r²SCAN single point, 2 runs (54 atoms): 9 s (24 k-points) and 23 s (84 k-points) on 16 vCPUs (Intel Xeon).", "r²SCAN single point with band energies, 3 runs (54 atoms, 24 k-points): from 14 s (bands at 15 k-points) to 32 s (bands at 110 k-points) on 16 vCPUs (Intel Xeon), summing to 66 s.", "r²SCAN+SOC single point with band energies (54 atoms, 24 k-points, with a search for the band edges over many further k-points): 13 s on 16 vCPUs (AMD EPYC).", "Together these used 30 vCPU-minutes."]}}